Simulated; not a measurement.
{"formula": "TlWBr6", "space_group": "C2/c", "property": "magnetic ordering temperature, exchange couplings and magnons", "method": {"name": "r²SCAN+U+rVV10 (U = 3 eV on W) fit to collinear orders' energies, with a classical Monte Carlo", "program": "The DFT code and UppASD 6.0.2", "known_error": "On oxides and fluorides with a U it was mostly too low, and came within a quarter of the measured ordering temperature for 7 of 9 in our first test but only 1 of 11 in a second, where it gave 0.1 to 2 times the measured one, and it was far too high for a ferromagnetic iodide."}, "notes": ["These values belong to the calculated collinear order, which may well not be the real one, and another order would have others.", "The couplings are from the energies of collinear orders, with the relaxed crystal held. 14 runs were made, in cells of up to 32 atoms. The k-meshes have 9 to 18 points.", "The Curie–Weiss temperature is much rougher than an ordering temperature, and can have the wrong sign where couplings compete.", "A coupling's neighbours are the number of such pairs that an atom of its first site has, on average.", "With the same couplings, quantum spins S would have mean-field and Curie–Weiss temperatures (S + 1)/S times as large as these classical ones.", "With a U the couplings and magnons may still be too strong. Classical spins order too low, which can hide that in the temperature.", "The values leave out spin–orbit coupling.", "The remaining notes are on the crystal's structure and ground state.", "The magnetic orders were compared without spin–orbit coupling, which is strong on W, and can change which is lowest.", "r²SCAN+U+rVV10 can choose the wrong magnetic order, or give one to a crystal that really has none."], "caution": "Some of these results are doubtful; see the notes after them.", "values": {"neel_temperature_K": null, "mean_field_temperature_K": null, "curie_weiss_temperature_K": 6.7, "model_keeps_the_order": null, "magnon_bandwidth_meV": null, "mean_spins_with_what_they_induce_μB": {"W": 1.0}, "chief_couplings": [{"pair": "W–W", "distance_Å": 6.71, "neighbours": 2, "spins": "opposed", "J_meV": -0.31}, {"pair": "W–W", "distance_Å": 7.19, "neighbours": 4, "spins": "parallel", "J_meV": 0.51}, {"pair": "W–W", "distance_Å": 7.3, "neighbours": 2, "spins": "opposed", "J_meV": 0.42}, {"pair": "W–W", "distance_Å": 7.99, "neighbours": 2, "spins": "opposed", "J_meV": -0.33}, {"pair": "W–W", "distance_Å": 8.73, "neighbours": 2, "spins": "parallel", "J_meV": 0.07}]}, "structure": {"cell": {"a": 10.19, "b": 8.726, "c": 11.419, "beta": 95.18}, "sites": [["Tl", "4e", 0, 0.507, 0.25], ["W", "4c", 0.25, 0.25, 0], ["Br", "8f", 0.0282, 0.1722, 0.9174], ["Br", "8f", 0.1857, 0.2032, 0.206], ["Br", "8f", 0.1803, 0.4731, 0.5059]], "relaxed_in": "r²SCAN+U+rVV10 (U = 3 eV on W)", "starting_structure": "a calculated one from the Alexandria database"}, "ground_state": {"method": "r²SCAN+U+rVV10", "program": "dft", "energy_above_hull_meV_per_atom": 12, "magnetic_order": "antiferromagnetic", "kind_of_order_is_decided_in_this_method": false}, "notes_on_the_results": {"notes": ["They are fitted to E = −Σ J e·e over pairs of unit vectors, so a positive J favours parallel spins. There are 6 couplings, out to 8.7 Å, which take in those of longer bonds. Of the couplings, 1 is too small to tell from none, and taken as none. The fit misses the energies by 0.05 meV per spin, where those energies span 2.7 meV per spin. So large a misfit could hide weak couplings that matter, so the results are rough.", "All of one atom's couplings add up to: W +2.65 meV. In such a sum each counts as positive where it favours this order. In the model, parallel spins lie 0.45 meV per spin above this order, with the structure held.", "Cooled in UppASD, the model ends in a spiral or canted state, 0.08 meV per spin below this order. That gain is 5.7% of the cooled state's energy. In that state the W–W pairs at 7.19 Å that are parallel in this order have a mean cosine of +0.81, and the W–W pairs at 7.30 Å that are opposed in this order have a mean cosine of +0.10. The gain is under twice what the fit misses its own energies by, so it doesn't show which state is really lower.", "In a classical Monte Carlo (UppASD) the cooled state orders at 6.6 K, against 11 K in mean field. Since that state isn't the collinear order that was calculated, neither of its temperatures is given as a value.", "The remaining notes are on the crystal's structure and ground state.", "The crystal's relaxation moved far from the starting structure.", "The magnetic order is undecided, since the lowest states are too close to rank with confidence.", "The gap depends on the order: in r²SCAN+U+rVV10 and on the same k-points, another state, with a net moment of 1.0 μB per formula unit, has a gap that is 0.43 eV narrower.", "The gap in r²SCAN+U+rVV10 may be too narrow, but a U on Mo or W can also open a gap in a crystal that is really a metal."]}, "run_times": {"this_property": ["r²SCAN+U+rVV10 single point, 13 runs (spin-polarised): from 16 s to 57 s (both of those: 32 atoms, 12 k-points) on 16 vCPUs, summing to 7.0 min.", "r²SCAN+U+rVV10 single point (16 atoms, 18 k-points, spin-polarised): 57 s on 4 vCPUs (AMD EPYC).", "UppASD, classical Heisenberg Monte Carlo temperature scan with the model's ground state (4 spins and 24 couplings per cell, supercells of some thousands of spins): 29 s on 16 vCPUs (AMD EPYC).", "Together these used 2.1 vCPU-hours."]}}